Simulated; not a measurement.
{"formula": "SrCa2O3", "space_group": "P-3m1", "property": "point defect", "of": {"defect": "Ca on Sr's site"}, "method": {"name": "r²SCAN supercell at one k-point, searched from several starting structures in PBEsol, corrected for its size, and set against HSE06's band edges", "program": "VASP 6.6.1, with our DFT code for the band edges and the permittivity, and pydefect 0.10.1 for the correction"}, "notes": ["Charges from +2 to −2 were calculated, in a supercell of 54 atoms whose images lie 10.4 Å apart. There, at one mean-value k-point, away from Γ, VASP relaxed 16 defect structures with PBEsol, and then, with r²SCAN, the best at each charge that the defect held. A relaxation stops, often at its first step in the second functional, once it is predicted to gain under 4 meV more in the first or 8 meV in the second, and that gain is counted. One that runs out of steps may have up to 50 meV left. The size correction (after Kumagai and Oba) uses a static permittivity of 15.2 to 15.3 by axis.", "An electron that might trap itself beside it wasn't sought. Only the nearest neighbours are listed, so longer bonds may be left out. HSE06 often makes so wide a gap too narrow, by a few tenths of an eV or, in the widest, by over 2 eV, so levels may lie further from one edge or both than is given, and one just inside the true gap may be missed. The edges' error also passes into the formation energies of charged states, and of those with a shallow or localised carrier.", "The remaining notes are on the crystal's structure and ground state.", "The gap in r²SCAN is typically 20 to 30% too narrow, by our tests."], "caution": "Some of these results are doubtful; see the notes after them.", "values": {"host_band_gap_eV": 5.0, "stable_charges": [0], "transition_levels": [], "formation_energy_with_fermi_level_at_valence_band_top_eV": {"0": -0.03}, "formation_energy_with_fermi_level_in_mid_gap_eV": -0.03, "growth_for_these_energies": {"favours_the_defect": "most", "chemical_potentials_from_elements_at_0_K_eV": {"Ca": -0.49, "Sr": 0.0}, "in_equilibrium_with": ["the phases into which the crystal would decompose, in its place", "solid CaO from the Materials Project", "solid SrO from the Materials Project"]}}, "structure": {"cell": {"a": 3.474, "c": 8.536}, "sites": [["Sr", "1a", 0, 0, 0], ["Ca", "2d", "1/3", "2/3", 0.3401], ["O", "1b", 0, 0, 0.5], ["O", "2d", "1/3", "2/3", 0.8198]], "relaxed_in": "r²SCAN", "starting_structure": "a calculated one from the Open Quantum Materials Database"}, "ground_state": {"method": "r²SCAN", "program": "our DFT code", "energy_above_hull_meV_per_atom": 25, "magnetic_order": "none"}, "notes_on_the_results": {"notes": ["Aligned by the mean electrostatic potential, HSE06's valence-band top lies 0.73 eV below r²SCAN's, and its conduction-band bottom 0.35 eV above r²SCAN's, whose gap is 3.92 eV with the supercell's settings. Unless it is said below, a deep level stays put while those edges move, so its depth changes by that edge's shift.", "At a charge of 0, it has 6 O at 2.43 to 2.46 Å, where Sr had 6 O at 2.53 Å. At a charge of +1 the defect has the localised hole. 51% of its orbital is on one O, with 20% in all on two more O, up to 5.0 Å away. The first O's 4 bonds to Ca, of 2.41 to 2.52 Å, lengthen by between 0.04 and 0.09 Å, and its 2 bonds to Sr, of 2.51 Å, lengthen by 0.05 Å.", "These energies put the crystal 25 meV per atom above its competing phases of other formulas, which is within the functional's error, so it is taken as level with them, which narrows the chemical potentials' range or fixes them.", "The following capture's numbers are only for information, and aren't settled, since the energy of one of its two charges isn't. At a charge of +1 the defect can capture an electron from the conduction-band bottom, which frees 4.71 eV. The atoms then move, by 1.3 amu^½ Å in mass-weighted distance, and give 0.66 eV to phonons, so the emission peaks at 4.05 eV. Of that relaxation, 0.40 eV is the correction for the cell's size, mostly for the ions' polarisation beyond it. The motion and its forces are only those within the cell. By the forces that set off that motion, the phonons' mean energy is 46 meV, and so the Huang–Rhys factor is 14. That makes the band 0.41 eV wide at half its height in the cold, and 0.49 eV at 300 K. The two states' parabolas cross 6.2 eV up, which is the classical barrier to capture without light. Any error in HSE06's gap passes into these energies.", "A hole traps itself beside it by 0.29 eV, and in the perfect crystal by perhaps 0.26 eV, so the defect hardly binds it, and the energy and levels at a charge of +1 aren't counted.", "These numbers aren't settled, and are only for information. With the Fermi level at the valence-band top, the formation energy came out at 0.66 eV at a charge of +2 and −0.32 eV at +1. A localised carrier's energy is from an orbital of the distorted cell without it, and moves with its band edge from r²SCAN to HSE06. Counted from the valence-band top, the runs put the level (+1/0) at 0.29 eV.", "O₂ is taken as no richer than at 1000 K and 1 bar, and all else is at 0 K. When neutral it costs about nothing, so it mixes freely with the host."], "on_the_method": {"known_error": "This sort of defect wasn't checked systematically, but donors' levels deeper than 0.1 eV were 0.4 eV from measured ones on average, and anion vacancies' 0.6 eV; formation energies were 0.5 eV off for Schottky and Frenkel pairs, nearly all in halides, and a like calculation of neutral oxygen vacancies was 0.8 eV off."}}, "run_times": {"this_property": ["Our DFT code, r²SCAN single point (6 atoms, 144 k-points): 4 s on 4 vCPUs (AMD EPYC).", "Our DFT code, HSE06 single point with band energies (6 atoms, 81 k-points, bands at 1 k-point): 15 s on 16 vCPUs (AMD EPYC).", "Our DFT code, r²SCAN single point with band energies (6 atoms, 243 k-points, bands at 4 k-points): 5 s on 4 vCPUs (AMD EPYC).", "Our DFT code, r²SCAN DFPT Γ-point phonons, permittivity and Born charges with their ground state (6 atoms, 144 k-points, further k-points of its own for the field's response): 31 s on 4 vCPUs (AMD EPYC).", "pydefect, finite-size charge corrections, 15 runs: 2 to 3 s each on 4 vCPUs (AMD EPYC), summing to 33 s.", "Its runs, timed or not, include those on the perfect crystal, and any on an element, but not those behind its hull of competing phases."]}}